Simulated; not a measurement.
{"formula": "BaTmFe4O7", "space_group": "P2_1", "property": "magnetic ground state among collinear orders", "method": {"name": "r²SCAN+U (U = 2.5 eV on Fe)", "program": "our DFT code", "known_error": "On oxides and halides with a U in our tests, it told rightly whether a magnet has a net moment or is an antiferromagnet in 158 of 184, missed measured ordered moments by 0.3 μB on average, and gave an order to 10 of 11 that really have none. Its competing phases and elements may have used any of our builds. Put on one zero, their energies agreed within 0.13 meV per atom in nine of ten, but about one magnetic run in fifty ended in another state."}, "notes": ["The moments are spins alone, and a site's is that within a sphere whose radius is about 0.4 of its atom's shortest bond.", "A label such as Fe2 counts that element's sites, in the structure's order.", "Tm is calculated as trivalent, with its 4f electrons held in the core, so their moment and levels are left out. Its PAW file is pslibrary's, regenerated with an added f projector that was set by agreement with VASP.", "Tm's empty 4f level may really lie below the conduction band, and narrow the gap.", "In our tests on oxides, the gap in r²SCAN with a U missed measured ones by 0.5 eV on average, and was about as often too wide as too narrow.", "With a U, an order of the d orbitals can distort a crystal far more than it really does."], "caution": "Some of these results are doubtful; see the notes after them.", "values": {"magnetic_order_without_4f_moments": "ferrimagnetic", "kind_of_order_is_decided_in_this_method": false, "net_moment_without_4f_moments_μB_per_formula_unit": 1.0, "magnetisation_without_4f_moments_T": 0.066, "site_moments_without_4f_moments_μB": {"Fe2": -3.22, "Fe3": 3.28, "Fe1": 3.71, "Fe4": -3.23, "O4": 0.1, "O5": 0.1, "O1": 0.11, "O2": 0.19, "O7": -0.1}, "list_of_orders": [{"order": "spins opposed in none of the Fe–Fe pairs at 2.80 Å, all at 2.98 Å, all at 3.22 Å, all at 3.34 Å and none at 3.37 Å", "energy_meV_per_magnetic_atom": -33}, {"order": "spins opposed in none of the Fe–Fe pairs at 2.80 Å, all at 2.98 Å, all at 3.22 Å, none at 3.34 Å and all at 3.37 Å", "energy_meV_per_magnetic_atom": -31}, {"order": "spins opposed in none of the Fe–Fe pairs at 2.80 Å, half at 2.98 Å, all at 3.22 Å, half at 3.34 Å and half at 3.37 Å", "energy_meV_per_magnetic_atom": -30}, {"order": "spins opposed in none of the Fe–Fe pairs at 2.80 Å, none at 2.98 Å, all at 3.22 Å, all at 3.34 Å and none at 3.37 Å", "energy_meV_per_magnetic_atom": -27}, {"order": "parallel spins", "energy_meV_per_magnetic_atom": 0}, {"order": "the ground state's order (spins opposed in all of the Fe–Fe pairs at 2.80 Å, none at 2.98 Å, all at 3.22 Å, all at 3.34 Å and none at 3.37 Å)", "energy_meV_per_magnetic_atom": 33}]}, "structure": {"cell": {"a": 6.247, "b": 9.094, "c": 6.261, "beta": 90.95}, "sites": [["Ba", "2a", 0.2317, 0, 0.2645], ["Tm", "2a", 0.2453, 0.2525, 0.7506], ["Fe", "2a", 0.0084, 0.8734, 0.7674], ["Fe", "2a", 0.2473, 0.6267, 0.4969], ["Fe", "2a", 0.2834, 0.6305, 0.9736], ["Fe", "2a", 0.496, 0.8714, 0.7343], ["O", "2a", 0.0294, 0.2425, 0.4625], ["O", "2a", 0.0424, 0.7763, 0.0354], ["O", "2a", 0.2204, 0.494, 0.7417], ["O", "2a", 0.2376, 0.4955, 0.2337], ["O", "2a", 0.2434, 0.0024, 0.7219], ["O", "2a", 0.438, 0.2216, 0.0487], ["O", "2a", 0.4637, 0.7757, 0.4384]], "relaxed_in": "r²SCAN+U (U = 2.5 eV on Fe)", "starting_structure": "a calculated one from the Materials Project"}, "ground_state": {"method": "r²SCAN+U", "program": "our DFT code", "energy_above_hull_meV_per_atom": 36}, "notes_on_the_results": {"notes": ["By their coarse meshes of k-points, the list's energies can be several meV off.", "The crystal's relaxation began in space group I-4 with 13 atoms in the primitive cell, and didn't keep that symmetry.", "The lowest calculated mixture of competing phases rests on the fitted energy of Fe, with which that metal's compounds are usually off by 0.1 eV for each of its atoms, and seldom by over 0.3. Alloys and other metal-rich compounds of Fe are left out in r²SCAN+U, and one of them might lower the mixture.", "The magnetic order is undecided, since the runs disagree on how the lowest states rank. One of them has opposed spins and no net moment, and the values are for another. Spins are opposed in all of the Fe3–Fe4 pairs at 2.98 Å and in all of the Fe2–Fe3 pairs at 2.99 Å.", "This is the lowest state found from 20 collinear starts. The list's distances and energies, per Fe, are from rougher runs with fewer k-points, on the structure relaxed from parallel spins. With the two compared states relaxed and with the full k-points, this state lies 71 meV per Fe below parallel spins. The order that is lowest in the list was relaxed too, and ended clearly higher. The list leaves out further states, from −27 up.", "This order ends lower than in the list, after a relaxation that strains the crystal by up to 2.7% and shifts atoms by up to 0.19 Å.", "The electrons with a U may settle in several states, and this is the lowest that a search found in this cell. The orbitals with a U have less symmetry than the starting structure, and the atoms were free to follow. A run that starts from free atoms' orbitals, with high parallel spins, ends instead in a metal. That lies 15 meV per atom above the lowest state that a search of the orbitals finds, with both on a starting guess that a learned potential had relaxed and DFT hadn't."]}}